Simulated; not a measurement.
{"formula": "SrCa6La", "space_group": "C2/m", "property": "electric field gradients and quadrupole couplings", "method": {"name": "r²SCAN", "program": "dft", "known_error": "In our tests on 74 crystals, none a known magnet or with a U, 83 quadrupole couplings lay typically 10% from the measured ones, but small ones can be far off, and in four salts with nearly degenerate d orbitals Fe's Mössbauer splittings were mostly 1.6 to 3 times too large."}, "notes": ["The gradients are for atoms at rest. Vzz is the tensor's principal value of largest size. A coupling is the size of eQVzz/h, for the isotope's tabulated quadrupole moment Q (Stone, IAEA, INDC(NDS)-0833, 2021). A site's number counts its element's sites in the structure's order.", "The gradients are those of the magnetic state, whose order, uneven filling of the orbitals or slight distortion can give a site a gradient or an asymmetry that the structure's symmetry forbids. Where it makes a site's atoms differ, the largest is given. An NQR line leaves out the hyperfine field of that order, which would split it.", "The remaining notes are on the crystal's structure and ground state.", "r²SCAN can give a metal moments that are too large, or that the real one lacks, and can choose the wrong order."], "caution": "Some of these results are doubtful; see the notes after them.", "values": {"sites": {"Sr": {"Vzz_1e21_V_per_m2": 1.59, "asymmetry": 0.6, "isotope": "87Sr", "quadrupole_coupling_size_MHz": 11.7, "highest_NQR_line_MHz": 1.89}, "Ca1": {"Vzz_1e21_V_per_m2": -0.71, "asymmetry": 0.55, "isotope": "43Ca", "quadrupole_coupling_size_MHz": 0.701, "highest_NQR_line_MHz": 0.145}, "Ca2": {"Vzz_1e21_V_per_m2": 1.18, "asymmetry": 0.66, "isotope": "43Ca", "quadrupole_coupling_size_MHz": 1.17, "highest_NQR_line_MHz": 0.239}, "Ca3": {"Vzz_1e21_V_per_m2": 0.62, "asymmetry": 0.37, "isotope": "43Ca", "quadrupole_coupling_size_MHz": 0.608, "highest_NQR_line_MHz": 0.129}, "La": {"Vzz_1e21_V_per_m2": -2.81, "asymmetry": 0.71, "Vzz_axis": "at 76° to its shortest bond (to Ca)", "isotope": "139La", "quadrupole_coupling_size_MHz": 14.0, "highest_NQR_line_MHz": 2.83}}}, "structure": {"cell": {"a": 12.597, "b": 5.692, "c": 11.073, "beta": 115.94}, "sites": [["Sr", "2a", 0, 0, 0], ["Ca", "4i", 0.2469, 0, 0.8649], ["Ca", "4i", 0.2527, 0, 0.3846], ["Ca", "4i", 0.4976, 0, 0.2587], ["La", "2c", 0, 0, 0.5]], "relaxed_in": "r²SCAN", "starting_structure": "a calculated one from the Alexandria database"}, "ground_state": {"method": "r²SCAN", "program": "dft", "energy_above_hull_meV_per_atom": 45, "magnetic_order": "antiferromagnetic"}, "notes_on_the_results": {"notes": ["At Sr, Ca1, Ca2 and Ca3, a coarser mesh of k-points may change the gradient by up to a quarter, or by 0.04 × 10²¹ V/m² where it is small.", "The remaining notes are on the crystal's structure and ground state.", "In its magnetic order, a distortion strains the crystal by up to 0.4% and shifts atoms by up to 0.02 Å, which is averaged out in the structure that is given."]}, "run_times": {"this_property": ["r²SCAN single point with electric field gradients, 2 runs (16 atoms, spin-polarised): 2.7 min (140 k-points) and 5.3 min (300 k-points) on 16 vCPUs (AMD EPYC)."]}}